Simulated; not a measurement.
{"formula": "Sr2Ti2O5", "space_group": "P4/mmm", "property": "magnetic ground state among collinear orders", "method": {"name": "r²SCAN", "program": "dft", "known_error": "On oxides and halides that come out as metals without a U in our tests, it told rightly whether a magnet has a net moment or is an antiferromagnet in 25 of 44, and gave moments to 32 of 38 that have no magnetic order. Its competing phases and elements may have used any of our builds. Put on one zero, their energies agreed within 0.13 meV per atom in nine of ten, but about one magnetic run in fifty ended in another state."}, "notes": ["The moments are spins alone, and a site's is that within a sphere whose radius is about 0.4 of its atom's shortest bond.", "Without a U, r²SCAN can turn an insulating oxide or halide with moments into a metal.", "r²SCAN can give a metal moments that are too large, or that the real one lacks, and can choose the wrong order."], "caution": "Some of these results are doubtful; see the notes after them.", "structure": {"cell": {"a": 3.921, "c": 7.63}, "sites": [["Sr", "1a", 0, 0, 0], ["Sr", "1b", 0, 0, 0.5], ["Ti", "2h", 0.5, 0.5, 0.2553], ["O", "1c", 0.5, 0.5, 0], ["O", "4i", 0, 0.5, 0.2689]], "relaxed_in": "r²SCAN", "starting_structure": "a calculated one from the Open Quantum Materials Database"}, "values": {"magnetic_order": "antiferromagnetic", "kind_of_order_is_decided_in_this_method": true, "net_moment_μB_per_formula_unit": 0.0, "site_moments_μB": {"Ti": [0.23, -0.23]}, "list_of_orders": [{"order": "the ground state's order (spins opposed in all of the Ti–Ti pairs at 3.73 Å)", "energy_meV_per_magnetic_atom": -3.2}, {"order": "parallel spins (0.1 μB on Ti)", "energy_meV_per_magnetic_atom": 0}, {"order": "no moments", "energy_meV_per_magnetic_atom": 2.6}]}, "ground_state": {"method": "r²SCAN", "program": "dft", "energy_above_hull_meV_per_atom": 61}, "notes_on_the_results": {"notes": ["By their coarse meshes of k-points, the list's energies can be several meV off.", "Spins are opposed in all of the Ti–Ti pairs at 3.73 Å and in none at 3.90 Å. The spins form (001) layers 3.7 to 3.9 Å apart, two up and two down. The pairs that O bridges at over 140° are Ti–O–Ti at 3.90 Å (180°) and 3.92 Å (174°), all parallel.", "This is the lowest state found from 13 collinear starts. The list's distances and energies, per Ti, are from rougher runs with fewer k-points, on the structure relaxed from parallel spins. With the full k-points, and relaxed only where that promised a gain, this state lies 9.1 meV per Ti below parallel spins. Relaxing this order promised next to no gain, so its structure is the one to which the parallel start relaxed."]}}